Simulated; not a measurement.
{"series": "one dangling bond's passivants (at H174, a dangling bond on N, backed by two Si) in a stack of Si₂N₂O on Si(001), by the passivant", "what_changes": "the passivant", "about": "These values are gathered from the members' own records, and the series may have further members that aren't given here. A pair of members is compared in the methods that have both. The methods disagree on it if two put it in opposite orders, each by more than any stated margin, and it's otherwise too close to tell if one is within that margin. Signs are counted likewise. A percentage is null where the mean size is within the margin. Agreement between methods doesn't show that they're right.", "quantities": [{"quantity": "the binding energy against the free atoms or radicals, in eV, with the Fermi level at mid-gap in Si"}, {"quantity": "the energy that passivation takes up, in eV, with atoms exchanged with their elements and the Fermi level at mid-gap in Si"}, {"quantity": "the level +2/+1 with the passivant, in eV over the valence edge of Si", "methods_and_checks": ["Plane-wave PAW DFT, with waves that fade out about a cutoff of 510 eV and end at 561, the one k-point (¼, ¼, ¼) and 0.01 eV of Gaussian smearing. The meta-GGA r²SCAN and the screened hybrid HSE06 each relaxed all the atoms, at a fixed lattice. The learned potential PET-MAD proposed the forms. Each defect is in its lowest held charge, and a group such as OH is whole unless a note says otherwise. A layer's band edges are calculated apart, in the same functional on a k-mesh, and lined up by the potential at its inner atoms. They are the bulk material's, and lack a thin layer's confinement, though a monolayer's are those of the lone sheet. A crystal's have r²SCAN's shift from spin–orbit coupling, which nothing else has, and a glass's lie in the tails of its bands. Against 10 measured activation energies of H₂'s reaction with dangling bonds and of the H's loss, with zero-point terms, HSE06 was 0.35 eV off on average (16% of their size). That missed our marks, but beat predicting no change between like cases. The others' mean misses were: HISS 0.36 eV (17%), r²SCAN 0.39 eV (18%). At the Si and Ge of a channel, its barriers counted from H₂ in the gas were on average 0.33 eV too low (21%), and its energies to free an H atom 0.48 eV too high (18%). Some of the measured barriers count from H₂ dissolved in the oxide, which could move that first error by 0.1 eV (6%) either way. Those are all in Si, SiGe, SiC or SiO₂, and no other material's, passivant's or step's energy was checked. r²SCAN's anharmonic X–H stretches were on average 2.6% from 12 measured ones, some of them on free surfaces. That failed our check, as it did no better between like cases than predicting no change. Against 10 measured levels of dangling bonds at Si and SiC under SiO₂, HSE06 was 0.58 eV off on average (28% of the gap). That failed our check, as it did no better between like cases than predicting no change. On Si its +1/0 levels were on average 0.31 eV too low (28%), and its 0/−1 levels 0.13 eV too high (12%). On SiC those of a C adatom over a second-layer C, which may not be the measured centre, were 2.01 eV too high (62%). Against 46 measured levels of main-group defects in bulk crystals, placed in the middle of such stacks' channels, HSE06 gave a value for 43, and was 0.13 eV off on average (7% of the gap). That missed our marks, but beat predicting no change between like cases. Against 24 measured levels of transition metals placed likewise, HSE06 was 0.18 eV off on average (13% of the gap). That passed our check. Against 9 measured levels in insulators, which are less surely assigned, HSE06 gave a value for 7, and was 0.54 eV off on average (8% of the insulator's calculated gap), mostly too low. That missed our marks, but beat predicting no change between like cases. Against 36 measured valence offsets at insulators, HSE06 was 0.73 eV off on average (36% of their size), mostly too low. That missed our marks, but beat predicting no change between like cases. HSE06's isotropic hyperfine couplings were a median of 22% from 9 measured ones. That missed our marks, but beat predicting no change between like cases."], "members": [{"member": "H", "note": "In HSE06 these two charges are never the lowest together. Bare: In HSE06's charge 0 every held start rebonded, so that the defect left the site at which it was made, or spread into the glass. A level to a charge that stayed includes that rearrangement, which needn't be undone when the carrier returns. Bare: In r²SCAN charge −1 lies 0.29 eV lower, by its relaxation alone, once the defect has moved to a site nearby, which isn't counted here.", "HSE06": 0.12, "HISS": 0.2, "TASK": -0.28, "r²SCAN": -0.22}, {"member": "O in place of the N", "note": "In HSE06 these two charges are never the lowest together. Bare: In HSE06's charge 0 every held start rebonded, so that the defect left the site at which it was made, or spread into the glass. A level to a charge that stayed includes that rearrangement, which needn't be undone when the carrier returns. Bare: In r²SCAN charge −1 lies 0.29 eV lower, by its relaxation alone, once the defect has moved to a site nearby, which isn't counted here. With the passivant: In HSE06's charge +2 and +1 every held start rebonded, so that the defect left the site at which it was made, or spread into the glass. A level to a charge that stayed includes that rearrangement, which needn't be undone when the carrier returns.", "HSE06": 0.5, "HISS": 0.68, "TASK": 0.31, "r²SCAN": 0.26}, {"member": "S in place of the N", "note": "In HSE06 these two charges are never the lowest together. Bare: In HSE06's charge 0 every held start rebonded, so that the defect left the site at which it was made, or spread into the glass. A level to a charge that stayed includes that rearrangement, which needn't be undone when the carrier returns. Bare: In r²SCAN charge −1 lies 0.29 eV lower, by its relaxation alone, once the defect has moved to a site nearby, which isn't counted here. With the passivant: In HSE06's charge +2 every held start rebonded, so that the defect left the site at which it was made, or spread into the glass. A level to a charge that stayed includes that rearrangement, which needn't be undone when the carrier returns. With the passivant: In r²SCAN charge +1 lies 0.43 eV lower, by its relaxation alone, once the defect has moved to a site nearby, which isn't counted here. With the passivant: In HSE06 these atoms have left their sites in the clean stack, by up to 1.7 Å: in charge +1, S245. The energies and levels of such a charge include that rearrangement.", "HSE06": 0.83, "HISS": 1.01, "TASK": 0.39, "r²SCAN": 0.41}, {"member": "Se in place of the N", "note": "In HSE06 these two charges are never the lowest together. Bare: In HSE06's charge 0 every held start rebonded, so that the defect left the site at which it was made, or spread into the glass. A level to a charge that stayed includes that rearrangement, which needn't be undone when the carrier returns. Bare: In r²SCAN charge −1 lies 0.29 eV lower, by its relaxation alone, once the defect has moved to a site nearby, which isn't counted here. With the passivant: In r²SCAN charge +2 lies 0.29 eV lower, by its relaxation alone, once the defect has moved to a site nearby, which isn't counted here.", "HSE06": -0.09, "HISS": -0.06, "TASK": -0.35, "r²SCAN": -0.35}], "agreement": {"margin": 0.05, "HISS against HSE06": {"on_each_member's_sign": {"agree": 4, "disagree": 0}, "on_each_pair's_order": {"agree": 6, "disagree": 0}, "mean_difference": 0.118, "mean_absolute_difference_as_percent_of_the_mean_size": 30.5, "mean_absolute_difference_in_changes_between_members_as_percent_of_their_mean_size": 17.5}, "TASK against HSE06": {"on_each_member's_sign": {"agree": 3, "disagree": 1}, "on_each_pair's_order": {"agree": 6, "disagree": 0}, "mean_difference": -0.323, "mean_absolute_difference_as_percent_of_the_mean_size": 83.8, "mean_absolute_difference_in_changes_between_members_as_percent_of_their_mean_size": 28.3}, "r²SCAN against HSE06": {"on_each_member's_sign": {"agree": 3, "disagree": 1}, "on_each_pair's_order": {"agree": 6, "disagree": 0}, "mean_difference": -0.315, "mean_absolute_difference_as_percent_of_the_mean_size": 81.8, "mean_absolute_difference_in_changes_between_members_as_percent_of_their_mean_size": 19.7}}}, {"quantity": "the level +2/0 with the passivant, in eV over the valence edge of Si", "methods_and_checks": ["Plane-wave PAW DFT, with waves that fade out about a cutoff of 510 eV and end at 561, the one k-point (¼, ¼, ¼) and 0.01 eV of Gaussian smearing. The meta-GGA r²SCAN and the screened hybrid HSE06 each relaxed all the atoms, at a fixed lattice. The learned potential PET-MAD proposed the forms. Each defect is in its lowest held charge, and a group such as OH is whole unless a note says otherwise. A layer's band edges are calculated apart, in the same functional on a k-mesh, and lined up by the potential at its inner atoms. They are the bulk material's, and lack a thin layer's confinement, though a monolayer's are those of the lone sheet. A crystal's have r²SCAN's shift from spin–orbit coupling, which nothing else has, and a glass's lie in the tails of its bands. Against 10 measured activation energies of H₂'s reaction with dangling bonds and of the H's loss, with zero-point terms, HSE06 was 0.35 eV off on average (16% of their size). That missed our marks, but beat predicting no change between like cases. The others' mean misses were: HISS 0.36 eV (17%), r²SCAN 0.39 eV (18%). At the Si and Ge of a channel, its barriers counted from H₂ in the gas were on average 0.33 eV too low (21%), and its energies to free an H atom 0.48 eV too high (18%). Some of the measured barriers count from H₂ dissolved in the oxide, which could move that first error by 0.1 eV (6%) either way. Those are all in Si, SiGe, SiC or SiO₂, and no other material's, passivant's or step's energy was checked. r²SCAN's anharmonic X–H stretches were on average 2.6% from 12 measured ones, some of them on free surfaces. That failed our check, as it did no better between like cases than predicting no change. Against 10 measured levels of dangling bonds at Si and SiC under SiO₂, HSE06 was 0.58 eV off on average (28% of the gap). That failed our check, as it did no better between like cases than predicting no change. On Si its +1/0 levels were on average 0.31 eV too low (28%), and its 0/−1 levels 0.13 eV too high (12%). On SiC those of a C adatom over a second-layer C, which may not be the measured centre, were 2.01 eV too high (62%). Against 46 measured levels of main-group defects in bulk crystals, placed in the middle of such stacks' channels, HSE06 gave a value for 43, and was 0.13 eV off on average (7% of the gap). That missed our marks, but beat predicting no change between like cases. Against 24 measured levels of transition metals placed likewise, HSE06 was 0.18 eV off on average (13% of the gap). That passed our check. Against 9 measured levels in insulators, which are less surely assigned, HSE06 gave a value for 7, and was 0.54 eV off on average (8% of the insulator's calculated gap), mostly too low. That missed our marks, but beat predicting no change between like cases. Against 36 measured valence offsets at insulators, HSE06 was 0.73 eV off on average (36% of their size), mostly too low. That missed our marks, but beat predicting no change between like cases. HSE06's isotropic hyperfine couplings were a median of 22% from 9 measured ones. That missed our marks, but beat predicting no change between like cases."], "members": [{"member": "H", "note": "Bare: In HSE06's charge 0 every held start rebonded, so that the defect left the site at which it was made, or spread into the glass. A level to a charge that stayed includes that rearrangement, which needn't be undone when the carrier returns. Bare: In r²SCAN charge −1 lies 0.29 eV lower, by its relaxation alone, once the defect has moved to a site nearby, which isn't counted here.", "HSE06": -0.21, "HISS": -0.12, "TASK": -0.53, "r²SCAN": -0.44}, {"member": "O in place of the N", "note": "Bare: In HSE06's charge 0 every held start rebonded, so that the defect left the site at which it was made, or spread into the glass. A level to a charge that stayed includes that rearrangement, which needn't be undone when the carrier returns. Bare: In r²SCAN charge −1 lies 0.29 eV lower, by its relaxation alone, once the defect has moved to a site nearby, which isn't counted here. With the passivant: In HSE06's charge +2 and +1 every held start rebonded, so that the defect left the site at which it was made, or spread into the glass. A level to a charge that stayed includes that rearrangement, which needn't be undone when the carrier returns.", "HSE06": -0.34, "HISS": -0.25, "TASK": -0.75, "r²SCAN": -0.61}, {"member": "S in place of the N", "note": "Bare: In HSE06's charge 0 every held start rebonded, so that the defect left the site at which it was made, or spread into the glass. A level to a charge that stayed includes that rearrangement, which needn't be undone when the carrier returns. Bare: In r²SCAN charge −1 lies 0.29 eV lower, by its relaxation alone, once the defect has moved to a site nearby, which isn't counted here. With the passivant: In HSE06's charge +2 every held start rebonded, so that the defect left the site at which it was made, or spread into the glass. A level to a charge that stayed includes that rearrangement, which needn't be undone when the carrier returns. With the passivant: In r²SCAN charge +1 lies 0.43 eV lower, by its relaxation alone, once the defect has moved to a site nearby, which isn't counted here. With the passivant: In HSE06 these atoms have left their sites in the clean stack, by up to 1.7 Å: in charge +1, S245. The energies and levels of such a charge include that rearrangement.", "HSE06": -0.13, "HISS": 0.02, "TASK": -0.51, "r²SCAN": -0.37}, {"member": "Se in place of the N", "note": "Bare: In HSE06's charge 0 every held start rebonded, so that the defect left the site at which it was made, or spread into the glass. A level to a charge that stayed includes that rearrangement, which needn't be undone when the carrier returns. Bare: In r²SCAN charge −1 lies 0.29 eV lower, by its relaxation alone, once the defect has moved to a site nearby, which isn't counted here. With the passivant: In r²SCAN charge +2 lies 0.29 eV lower, by its relaxation alone, once the defect has moved to a site nearby, which isn't counted here.", "HSE06": -0.15, "HISS": -0.09, "TASK": -0.43, "r²SCAN": -0.36}], "agreement": {"margin": 0.05, "HISS against HSE06": {"on_each_member's_sign": {"agree": 3, "disagree": 0, "too_close_to_tell": 1}, "on_each_pair's_order": {"agree": 4, "disagree": 0, "too_close_to_tell": 2}, "mean_difference": 0.0975, "mean_absolute_difference_as_percent_of_the_mean_size": 47.0, "mean_absolute_difference_in_changes_between_members_as_percent_of_their_mean_size": 39.1}, "TASK against HSE06": {"on_each_member's_sign": {"agree": 4, "disagree": 0}, "on_each_pair's_order": {"agree": 4, "disagree": 0, "too_close_to_tell": 2}, "mean_difference": -0.348, "mean_absolute_difference_as_percent_of_the_mean_size": 167.5, "mean_absolute_difference_in_changes_between_members_as_percent_of_their_mean_size": 65.2}, "r²SCAN against HSE06": {"on_each_member's_sign": {"agree": 4, "disagree": 0}, "on_each_pair's_order": {"agree": 5, "disagree": 0, "too_close_to_tell": 1}, "mean_difference": -0.237, "mean_absolute_difference_as_percent_of_the_mean_size": 114.5, "mean_absolute_difference_in_changes_between_members_as_percent_of_their_mean_size": 27.5}}}, {"quantity": "the level +1/0 with the passivant, in eV over the valence edge of Si", "methods_and_checks": ["Plane-wave PAW DFT, with waves that fade out about a cutoff of 510 eV and end at 561, the one k-point (¼, ¼, ¼) and 0.01 eV of Gaussian smearing. The meta-GGA r²SCAN and the screened hybrid HSE06 each relaxed all the atoms, at a fixed lattice. The learned potential PET-MAD proposed the forms. Each defect is in its lowest held charge, and a group such as OH is whole unless a note says otherwise. A layer's band edges are calculated apart, in the same functional on a k-mesh, and lined up by the potential at its inner atoms. They are the bulk material's, and lack a thin layer's confinement, though a monolayer's are those of the lone sheet. A crystal's have r²SCAN's shift from spin–orbit coupling, which nothing else has, and a glass's lie in the tails of its bands. Against 10 measured activation energies of H₂'s reaction with dangling bonds and of the H's loss, with zero-point terms, HSE06 was 0.35 eV off on average (16% of their size). That missed our marks, but beat predicting no change between like cases. The others' mean misses were: HISS 0.36 eV (17%), r²SCAN 0.39 eV (18%). At the Si and Ge of a channel, its barriers counted from H₂ in the gas were on average 0.33 eV too low (21%), and its energies to free an H atom 0.48 eV too high (18%). Some of the measured barriers count from H₂ dissolved in the oxide, which could move that first error by 0.1 eV (6%) either way. Those are all in Si, SiGe, SiC or SiO₂, and no other material's, passivant's or step's energy was checked. r²SCAN's anharmonic X–H stretches were on average 2.6% from 12 measured ones, some of them on free surfaces. That failed our check, as it did no better between like cases than predicting no change. Against 10 measured levels of dangling bonds at Si and SiC under SiO₂, HSE06 was 0.58 eV off on average (28% of the gap). That failed our check, as it did no better between like cases than predicting no change. On Si its +1/0 levels were on average 0.31 eV too low (28%), and its 0/−1 levels 0.13 eV too high (12%). On SiC those of a C adatom over a second-layer C, which may not be the measured centre, were 2.01 eV too high (62%). Against 46 measured levels of main-group defects in bulk crystals, placed in the middle of such stacks' channels, HSE06 gave a value for 43, and was 0.13 eV off on average (7% of the gap). That missed our marks, but beat predicting no change between like cases. Against 24 measured levels of transition metals placed likewise, HSE06 was 0.18 eV off on average (13% of the gap). That passed our check. Against 9 measured levels in insulators, which are less surely assigned, HSE06 gave a value for 7, and was 0.54 eV off on average (8% of the insulator's calculated gap), mostly too low. That missed our marks, but beat predicting no change between like cases. Against 36 measured valence offsets at insulators, HSE06 was 0.73 eV off on average (36% of their size), mostly too low. That missed our marks, but beat predicting no change between like cases. HSE06's isotropic hyperfine couplings were a median of 22% from 9 measured ones. That missed our marks, but beat predicting no change between like cases."], "members": [{"member": "H", "note": "In HSE06 these two charges are never the lowest together. Bare: In HSE06's charge 0 every held start rebonded, so that the defect left the site at which it was made, or spread into the glass. A level to a charge that stayed includes that rearrangement, which needn't be undone when the carrier returns. Bare: In r²SCAN charge −1 lies 0.29 eV lower, by its relaxation alone, once the defect has moved to a site nearby, which isn't counted here.", "HSE06": -0.53, "HISS": -0.45, "TASK": -0.79, "r²SCAN": -0.65}, {"member": "O in place of the N", "note": "In HSE06 these two charges are never the lowest together. Bare: In HSE06's charge 0 every held start rebonded, so that the defect left the site at which it was made, or spread into the glass. A level to a charge that stayed includes that rearrangement, which needn't be undone when the carrier returns. Bare: In r²SCAN charge −1 lies 0.29 eV lower, by its relaxation alone, once the defect has moved to a site nearby, which isn't counted here. With the passivant: In HSE06's charge +2 and +1 every held start rebonded, so that the defect left the site at which it was made, or spread into the glass. A level to a charge that stayed includes that rearrangement, which needn't be undone when the carrier returns.", "HSE06": -1.17, "HISS": -1.18, "TASK": -1.82, "r²SCAN": -1.47}, {"member": "S in place of the N", "note": "In HSE06 these two charges are never the lowest together. Bare: In HSE06's charge 0 every held start rebonded, so that the defect left the site at which it was made, or spread into the glass. A level to a charge that stayed includes that rearrangement, which needn't be undone when the carrier returns. Bare: In r²SCAN charge −1 lies 0.29 eV lower, by its relaxation alone, once the defect has moved to a site nearby, which isn't counted here. With the passivant: In HSE06's charge +2 every held start rebonded, so that the defect left the site at which it was made, or spread into the glass. A level to a charge that stayed includes that rearrangement, which needn't be undone when the carrier returns. With the passivant: In r²SCAN charge +1 lies 0.43 eV lower, by its relaxation alone, once the defect has moved to a site nearby, which isn't counted here. With the passivant: In HSE06 these atoms have left their sites in the clean stack, by up to 1.7 Å: in charge +1, S245. The energies and levels of such a charge include that rearrangement.", "HSE06": -1.08, "HISS": -0.98, "TASK": -1.41, "r²SCAN": -1.15}, {"member": "Se in place of the N", "note": "In HSE06 these two charges are never the lowest together. Bare: In HSE06's charge 0 every held start rebonded, so that the defect left the site at which it was made, or spread into the glass. A level to a charge that stayed includes that rearrangement, which needn't be undone when the carrier returns. Bare: In r²SCAN charge −1 lies 0.29 eV lower, by its relaxation alone, once the defect has moved to a site nearby, which isn't counted here. With the passivant: In r²SCAN charge +2 lies 0.29 eV lower, by its relaxation alone, once the defect has moved to a site nearby, which isn't counted here.", "HSE06": -0.2, "HISS": -0.12, "TASK": -0.51, "r²SCAN": -0.38}], "agreement": {"margin": 0.05, "HISS against HSE06": {"on_each_member's_sign": {"agree": 4, "disagree": 0}, "on_each_pair's_order": {"agree": 6, "disagree": 0}, "mean_difference": 0.0625, "mean_absolute_difference_as_percent_of_the_mean_size": 9.1, "mean_absolute_difference_in_changes_between_members_as_percent_of_their_mean_size": 9.5}, "TASK against HSE06": {"on_each_member's_sign": {"agree": 4, "disagree": 0}, "on_each_pair's_order": {"agree": 6, "disagree": 0}, "mean_difference": -0.388, "mean_absolute_difference_as_percent_of_the_mean_size": 52.0, "mean_absolute_difference_in_changes_between_members_as_percent_of_their_mean_size": 34.4}, "r²SCAN against HSE06": {"on_each_member's_sign": {"agree": 4, "disagree": 0}, "on_each_pair's_order": {"agree": 6, "disagree": 0}, "mean_difference": -0.167, "mean_absolute_difference_as_percent_of_the_mean_size": 22.5, "mean_absolute_difference_in_changes_between_members_as_percent_of_their_mean_size": 21.7}}}]}